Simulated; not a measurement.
{"formula": "Sc2Fe3Al", "space_group": "P6_3/mmc", "property": "plasma frequency and Fermi velocity", "method": {"name": "r²SCAN", "program": "The DFT code and BoltzTraP2 26.3.1", "known_error": "In our tests on 28 metals, its plasma frequencies missed the measured ones by 13% in the median and were mostly too high, most of all in the magnets Fe and FeSn, at 1.7 and 2.6 times the measured."}, "notes": ["BoltzTraP2 interpolated the bands from 105 irreducible k-points. The sums over the Fermi surface are at 300 K, without spin–orbit coupling. The plasma frequency is Drude's, unscreened. All electrons are taken to have one mean free path λ, which isn't calculated. Correlations that make electrons heavier are left out.", "These are the figures of the magnetic order that is given, and can change much with that order.", "The remaining notes are on the crystal's structure and ground state.", "r²SCAN puts the magnetic metals Cr, Fe and Co too low in energy beside many of their compounds, so one that has been made can seem unstable, most of all where that element is among its competing phases.", "r²SCAN can give a metal moments that are too large, or that the real one lacks, and can choose the wrong order."], "structure": {"cell": {"a": 5.09, "c": 8.172}, "sites": [["Sc", "4f", "1/3", "2/3", 0.0647], ["Fe", "6h", 0.8267, 0.6534, 0.25], ["Al", "2a", 0, 0, 0]], "relaxed_in": "r²SCAN", "starting_structure": "a calculated one from the Alexandria database"}, "values": {"plasma_frequency_eV": 1.91, "rms_fermi_velocity_1e5_m_per_s": 1.76, "resistivity_times_mean_free_path_1e-16_ohm_m2": 26.8, "lowest_plasma_frequency_eV": 1.32, "highest_plasma_frequency_eV": 2.14, "resistivity_times_mean_free_path_along_best_axis_1e-16_ohm_m2": 23.2, "resistivity_times_mean_free_path_along_worst_axis_1e-16_ohm_m2": 38.4}, "ground_state": {"method": "r²SCAN", "program": "dft", "energy_above_hull_meV_per_atom": 10, "magnetic_order": "antiferromagnetic"}, "notes_on_the_results": {"notes": ["The plasma frequency is 2.14 eV in the ab plane and 1.32 along c, with a root mean square of 1.91. On their own k-mesh, these sums have 0.68 states per eV and atom at the Fermi level.", "The resistivity times λ is 23.2 × 10⁻¹⁶ Ω m² in the ab plane and 38.4 along c, with a harmonic mean of 26.8."]}, "run_times": {"this_property": ["r²SCAN single point with band energies, 3 runs (12 atoms, 600 k-points, spin-polarised): from 24 s (bands at 48 k-points) to 55 s (bands at 320 k-points) on 16 vCPUs, summing to 1.8 min.", "BoltzTraP2, band interpolation and Boltzmann transport, 2 runs (12 atoms, 16 bands): 5 s (48 irreducible k-points) and 5 s (105 irreducible k-points) on 4 vCPUs (AMD EPYC).", "Together these used 29 vCPU-minutes."]}}